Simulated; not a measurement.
{"formula": "Sc3Mo2Si3", "space_group": "P6_3/mcm", "property": "optical response and colour of a metal", "method": {"name": "r²SCAN", "program": "dft", "known_error": "In our tests on 21 metals, its reflectance near 633 nm missed the measured one by 4 percentage points in the median, but by 19 to 28 in copper, TiN and AuAl₂, and in an earlier test by 38 in VN."}, "notes": ["The spectrum is that of independent particles, without local fields or spin–orbit coupling. The free electrons' damping isn't calculated, but taken as 0.1 eV. The transitions between bands are smeared by 0.1 eV, and their lifetimes, which would smooth peaks and dips, are left out.", "A reflectance is a flat surface's at normal incidence, and the colour is that of its mirror reflection in daylight. They and ε are means over polarisations. The film is free-standing and has that mean ε, and the sunlight is AM1.5G. The sphere is far smaller than the wavelength, and a value for a range is a mean over photon energy.", "The lowest plasmon is taken as the first energy at which ε₁ rises through zero with an ε₂ under 2, or under 5 if that zero is sharp. The strongest peak of energy loss can lie far higher. Over 8 eV ε₁ often grazes zero, so the plasmon can be many eV wide, and another zero could have counted. Its energy hasn't been tested against measurement."], "values": {"unscreened_plasma_energy_of_free_electrons_eV": 2.19, "least_unscreened_plasma_energy_over_polarisations_eV": 1.97, "polarisation_of_plasmon_and_onset": "along c", "lowest_plasmon_eV": 17.86, "interband_onset_eV": null, "reflectance_percent": {"450 nm": 48, "550 nm": 52, "633 nm": 55, "650 nm": 56}, "permittivity_at_633_nm": {"ε1": 0.39, "ε2": 22}, "interband_ε2": {"0.5 eV": 47, "0.75 eV": 41, "1 eV": 32, "1.25 eV": 28, "1.5 eV": 30, "2 eV": 21, "3 eV": 14, "5 eV": 9.8}, "colour_CIELAB": {"L*": 78, "a*": 0, "b*": 4, "C*": 4}, "sunlight_absorbed_by_an_opaque_piece_percent": 45, "daylight_through_a_10_nm_film_percent": 23, "width_of_hyperbolic_range_eV": 0.0, "absorption_of_a_small_sphere_in_water_um2_per_um3": {"400 to 700 nm": 14, "700 to 1350 nm": 4.0}, "mean_interband_ε2_from_800_to_2500_nm": 34}, "structure": {"cell": {"a": 7.688, "c": 5.258}, "sites": [["Sc", "6g", 0.2495, 0, 0.25], ["Mo", "4d", "1/3", "2/3", 0], ["Si", "6g", 0.6008, 0, 0.25]], "relaxed_in": "r²SCAN", "starting_structure": "a calculated one from the Alexandria database"}, "ground_state": {"method": "r²SCAN", "program": "dft", "energy_above_hull_meV_per_atom": 21, "magnetic_order": "none"}, "notes_on_the_results": {"notes": ["The free electrons' plasma energy is 2.19 eV (2.0 across c and 2.6 along c). The plasmon is given for light polarised along c, where the crystal conducts best. That polarisation's ε₁ first rises through zero at 0.45 eV, but with an ε₂ of 31 that is too damped to count as a plasmon. The lowest zero that is sharp, or has little loss, is the plasmon at 17.86 eV.", "For light polarised along c, the ε₂ of the transitions between bands is already over 1 at 0.3 eV, the lowest energy that is looked at, so no onset is given. A clear window, in which it stays under 1 just above the plasmon, is looked for only where the plasmon lies under 5 eV.", "The absorption of a small sphere of it in water has no strong, clear peak between 0.5 and 5 eV, but rises to 46 μm² per μm³ by 5 eV. The sphere's plasmon needs ε₁ near −3.5 and a small ε₂.", "From 4.23 eV to 5.62 eV, ε₁ is negative for one polarisation and positive for another, and that is the widest of several such stretches. But to count as hyperbolic it has to be larger in size than ε₂ in both, and no such range is 0.05 eV wide. Within that stretch it comes nearest at 5.08 eV, where ε is 1.3 + 9.1i across c and −2.8 + 11i along c."]}, "run_times": {"this_property": ["r²SCAN single point with independent-particle optics (16 atoms, 288 k-points, 206 bands, k·p interpolation between the k-points): 2.1 min on 4 vCPUs (AMD EPYC)."]}}